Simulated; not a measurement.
{"formula": "Cs2HgSn3Se8", "space_group": "P2_12_12_1", "property": "electric field gradients and quadrupole couplings", "method": {"name": "r²SCAN+rVV10", "program": "dft", "known_error": "These runs use's own PAW data, which differ from the ground state's."}, "notes": ["The gradients are for atoms at rest. Vzz is the tensor's principal value of largest size. A coupling is the size of eQVzz/h, for the isotope's tabulated quadrupole moment Q (Stone, IAEA, INDC(NDS)-0833, 2021). A site's number counts its element's sites in the structure's order.", "Spin–orbit coupling is left out, which can move the gradients at and beside Hg and Sn. In our tests it moved some heavy elements' by next to nothing, and Bi's in Bi₂Se₃ by over half.", "We haven't compared a gradient at Hg with measurement, so the known error doesn't cover it.", "The remaining notes are on the crystal's structure and ground state.", "The gap in r²SCAN+rVV10 is typically 20 to 30% too narrow, by our tests."], "caution": "Some of these results are doubtful; see the notes after them.", "values": {"sites": {"Cs1": {"Vzz_1e21_V_per_m2": 6.07, "asymmetry": 0.29, "isotope": "133Cs", "quadrupole_coupling_size_MHz": 0.504, "highest_NQR_line_MHz": 0.107}, "Cs2": {"Vzz_1e21_V_per_m2": -5.95, "asymmetry": 0.46, "isotope": "133Cs", "quadrupole_coupling_size_MHz": 0.493, "highest_NQR_line_MHz": 0.103}, "Hg": {"Vzz_1e21_V_per_m2": 5.62, "asymmetry": 0.57, "Vzz_axis": "at 44° to its shortest bond (to Se)", "isotope": "201Hg", "quadrupole_coupling_size_MHz": 52.6, "highest_NQR_line_MHz": 27.7}, "Sn1": {"Vzz_1e21_V_per_m2": 8.65, "asymmetry": 0.95}, "Sn2": {"Vzz_1e21_V_per_m2": -8.19, "asymmetry": 0.52}, "Sn3": {"Vzz_1e21_V_per_m2": -10.5, "asymmetry": 0.8}, "Se1": {"Vzz_1e21_V_per_m2": -35.2, "asymmetry": 0.35}, "Se2": {"Vzz_1e21_V_per_m2": -35.3, "asymmetry": 0.33}, "Se3": {"Vzz_1e21_V_per_m2": -31.9, "asymmetry": 1.0}, "Se4": {"Vzz_1e21_V_per_m2": -31.3, "asymmetry": 0.92}, "Se5": {"Vzz_1e21_V_per_m2": 29.3, "asymmetry": 0.98}, "Se6": {"Vzz_1e21_V_per_m2": -32.1, "asymmetry": 0.41}, "Se7": {"Vzz_1e21_V_per_m2": -30.6, "asymmetry": 0.86}, "Se8": {"Vzz_1e21_V_per_m2": -35.6, "asymmetry": 0.37}}}, "structure": {"cell": {"a": 7.962, "b": 12.639, "c": 18.569}, "sites": [["Cs", "4a", 0.2394, 0.1851, 0.1577], ["Cs", "4a", 0.2493, 0.119, 0.5487], ["Hg", "4a", 0.016, 0.9972, 0.3464], ["Sn", "4a", 0.0091, 0.4787, 0.6537], ["Sn", "4a", 0.2329, 0.4245, 0.9843], ["Sn", "4a", 0.2396, 0.4425, 0.3237], ["Se", "4a", 0.0068, 0.117, 0.9494], ["Se", "4a", 0.0144, 0.1077, 0.7379], ["Se", "4a", 0.0263, 0.8744, 0.2286], ["Se", "4a", 0.0357, 0.8666, 0.4594], ["Se", "4a", 0.2359, 0.6347, 0.1593], ["Se", "4a", 0.2347, 0.6236, 0.955], ["Se", "4a", 0.2393, 0.8584, 0.8509], ["Se", "4a", 0.2428, 0.6419, 0.354]], "relaxed_in": "r²SCAN+rVV10", "starting_structure": "a measured one from the Crystallography Open Database"}, "ground_state": {"method": "r²SCAN+rVV10", "program": "dft", "energy_above_hull_meV_per_atom": 0, "magnetic_order": "none"}, "notes_on_the_results": {"notes": ["Where the asymmetry is near 1, Vzz's sign and axis say little."]}, "run_times": {"this_property": ["r²SCAN+rVV10 single point with electric field gradients (56 atoms, 24 k-points): 90 s on 16 vCPUs (Intel Xeon)."]}}